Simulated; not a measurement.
{"formula": "SrIn2Al2", "space_group": "I4/mmm", "property": "Bader charges", "method": {"name": "r²SCAN, with Bader's analysis of the density", "program": "our DFT code", "known_error": "In our tests on over 100 crystals, our DFT code's and VASP's mean charges of an element differed by 0.01 e in the median, and by about 0.3 e at most, in perchlorates, where our DFT code's match a calculation with all the electrons."}, "notes": ["A Bader charge is not an oxidation state: in a salt it's usually smaller, and in an alloy it also counts how the atoms share the space.", "Our own script averages the atoms' charges, and gives any maximum of the density on a bond between two like atoms of a non-metal or metalloid to those atoms.", "Electrons between the atoms, as in an electride, count as an atom's unless the density has a maximum there."], "values": {"mean_charges_e": {"Sr": 1.39, "In": -1.16, "Al": 0.46}, "mean_basin_volumes_Å3": {"Sr": 21.2, "In": 33.4, "Al": 19.4}}, "structure": {"cell": {"a": 4.632, "c": 11.83}, "sites": [["Sr", "2a", 0, 0, 0], ["In", "4e", 0, 0, 0.3811], ["Al", "4d", 0, 0.5, 0.25]], "relaxed_in": "r²SCAN", "starting_structure": "a calculated one from the Alexandria database"}, "ground_state": {"method": "r²SCAN", "program": "our DFT code", "energy_above_hull_meV_per_atom": 74, "magnetic_order": "none"}, "run_times": {"this_property": ["Our DFT code, r²SCAN single point with Bader charges (5 atoms, 864 k-points): 16 s on 4 vCPUs (Intel Xeon)."]}}